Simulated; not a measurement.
{"title": "Electromigration barriers: the Al vacancy on Al2La(331)", "crystal": {"formula": "Al2La", "structure": "C15", "space group": "Fd-3m (227)", "r²SCAN conventional cell's edges in Å, and its angles": [8.134, 8.134, 8.134, 90.0, 90.0, 90.0]}, "face": "An ideal cut, bare and relaxed, with no search for a reconstruction or segregation. It has La outermost. Of this plane's 4 ideal cuts it's the lowest in r²SCAN, at the exact composition. Of the 5 densest lattice planes that were compared, this has the lowest r²SCAN surface energy, as the mean of a cut's two sides. Those cuts are all between whole layers. A face with only part of its top layer wasn't among them, and can be lower.", "method": "Plane-wave PAW DFT, in a periodic slab of 102 atoms, 9.9 Å thick, with its lowest layers held, about 15 Å of vacuum and a dipole correction, at the perfect crystal's lattice at 0 K, with no spin–orbit coupling or zero-point energy. The learned potential PET-MAD proposed the starting structures, and gives none of the values. Structures and vibrations are r²SCAN's, without spin, with 0.25 eV of Gaussian smearing and k-points about 0.21 Å⁻¹ apart. Energies are single points on an interpolated mesh that is twice as fine, extrapolated from 0.15 eV of smearing to none, each with a search for lower electronic and magnetic states at 0.36 Å⁻¹. PBEsol and RPBE take those structures, scaled to their own volumes of the crystal. The smooth cutoff's middle is 360 eV in r²SCAN and 360 eV in the others. The vibrations of the saddle of hop 1 were run separately, in 5 minutes on an H100, and aren't among its listed runs.", "lab_check": "This method missed its lab check. The main method differed from 11 measured barriers of a metal's own adatom, on faces of Al, Cu, Ir, Rh and W, by 22% on average (9 too high), and gave no value for 1 more. Our limit for passing is 20%. Vacancies, formation energies and compounds' faces are unchecked.", "our_tests": "In r²SCAN, on pure metals, larger slabs moved 47 defects' easiest barriers on average by 5% of their mean size (0.29 eV at most, and 8 by over 10%), their formation energies by 10% (0.22 eV, and 22), and 39 activation energies by 4% (0.28 eV, and 7). Denser k-points moved barriers and activation energies by under 1% on average, and δD's prefactor by up to twofold. Compounds' faces weren't tested so. A search can miss a lower form or route. ", "about": "As this defect travels it carries 1 Al atom the other way. A migration barrier is the highest saddle of the lowest route found on which the defect advances without end, over the lowest form that has the same atoms, which needn't lie on that route. How much it carries depends on its number too, so the activation energy adds its formation energy, with atoms taken from or given to the bulk. That is an effective energy at 300 °C, with the chemical potentials that the bulk's single defects set at the exact composition. δD is its number per area in equilibrium, with its vibrations' entropy, times its diffusion coefficient and an atom's volume, on a terrace with no steps or thermal expansion. Neither δD nor the activation energy is given where it forms for under 0.15 eV in this slab, since a face with so cheap a defect wouldn't stay as it was cut. Rates are from classical harmonic transition-state theory, with the forms in equilibrium with each other, and are poor for barriers under about 0.15 eV. All methods use r²SCAN's vibrations of all the free atoms, in which any mode under 0.6 THz counts as that, but for a saddle's unstable one. Diffusion is that of a walk on the listed hops. A hop with no prefactor of its own takes that of r²SCAN's limiting one, and a form with no vibrations of its own takes the entropy of r²SCAN's lowest. The walk's count of parallel paths can be threefold off. The temperatures stand for a working chip, an accelerated test and the hottest step in making its wiring, at zero pressure. The current's force isn't calculated here. Lengths are in Å, volumes in Å³, charges in e and moments in μB. Bader charges are rough, and are left out where the program found their basins unstable.", "search": {"about": "The potential tried hops of near atoms of either element into an empty site, and of two in a chain where one alone fell back. The defect had to stay within about 5 Å across, with at most three further misplaced atoms or empty sites, and no deeper than 1.6 Å. That width left out its displaced neighbours. A second search, from another seed, went on from the first. It sought no saddle over 7 eV. r²SCAN screened the likely hops by single points, and refined the lowest routes by climbing-image elastic bands.", "on the potential": {"forms": 6, "elastic bands": 15}, "in r²SCAN": {"single points": 9, "relaxations": 2, "elastic bands": 2}}, "supercell": [[8.6276, 12.5356, 0.0], [-8.6276, 12.5356, 0.0], [0.0, 0.0, 25.0]], "top layers of the clean face, in r²SCAN": {"Al": {"mean Bader charge": -0.64}, "La": {"mean Bader charge": 1.17}}, "forms, with energies over each method's lowest": [{"form": 1, "energy, eV": {"r²SCAN": 0.0, "PBEsol": 0.0, "RPBE": 0.0}, "in r²SCAN": {"parts": [{"part": "Al vacancy", "site's depth under the top": 0.8, "neighbours": {"Al": "1 at 2.65, 2 at 2.84", "La": "2 at 3.31, 1 at 3.38, 1 at 3.53"}, "neighbours in the perfect cell": {"Al": "1 at 2.72, 2 at 2.78", "La": "3 at 3.24, 1 at 3.45"}, "neighbours' mean Bader charges": {"Al": -0.61, "La": 1.02}}], "structure": {"elements, in order": "Al33La12Al35La21", "positions": [[1.438, 22.1022, 6.5], [-4.3138, 9.5666, 6.5], [2.8759, 15.8344, 6.5], [0.0, 19.793, 7.4331], [-1.4379, 17.4838, 8.3661], [1.438, 17.4838, 8.3661], [-5.7517, 11.216, 8.3661], [2.8759, 15.1747, 9.2992], [1.438, 12.8655, 10.2322], [-1.4379, 12.8655, 10.2322], [0.0, 19.1333, 10.2322], [4.3138, 9.5666, 6.5], [-1.438, 22.1022, 6.5], [-2.8759, 15.8344, 6.5], [2.8759, 7.2574, 7.4331], [1.4379, 4.9482, 8.3661], [-4.3138, 17.4838, 8.3661], [5.7517, 11.216, 8.3661], [-2.8759, 15.1747, 9.2992], [-4.3138, 12.8655, 10.2322], [-7.1897, 12.8655, 10.2322], [2.8759, 6.5977, 10.2322], [-1.4379, 9.5666, 6.5], [1.4379, 9.5666, 6.5], [0.0, 3.2988, 6.5], [-2.8759, 7.2574, 7.4331], [4.3138, 17.4838, 8.3661], [-1.4379, 4.9482, 8.3661], [0.0, 11.216, 8.3661], [0.0, 2.6391, 9.2992], [7.1897, 12.8655, 10.2322], [4.3138, 12.8655, 10.2322], [-2.8759, 6.5977, 10.2322], [-2.8759, 12.5356, 7.1998], [0.0, 14.5149, 7.6663], [2.8759, 20.4528, 9.0659], [0.0, 22.4321, 9.5324], [0.0, 0.0, 7.1998], [-5.7517, 14.5149, 7.6663], [-2.8759, 20.4528, 9.0659], [2.8759, 9.8965, 9.5324], [2.8759, 12.5356, 7.1998], [5.7517, 14.5149, 7.6663], [0.0, 7.9172, 9.0659], [-2.8759, 9.8965, 9.5324], [-5.7515, 10.557, 11.1753], [1.442, 20.8063, 12.1871], [-4.3227, 8.2589, 12.1727], [2.866, 14.5487, 12.0583], [0.0004, 18.4945, 13.117], [-1.4186, 16.1889, 13.8696], [1.4191, 16.189, 13.8701], [-5.7596, 9.9651, 14.0306], [2.883, 13.9099, 14.8442], [-4.3246, 11.7333, 15.7179], [-7.1936, 11.7423, 15.7214], [5.7517, 10.5571, 11.1755], [4.3229, 8.2588, 12.1731], [-1.4418, 20.8064, 12.1872], [-2.8656, 14.5483, 12.0581], [2.8709, 5.9919, 13.0463], [1.4436, 3.687, 13.9369], [-4.3143, 16.215, 13.9521], [5.7596, 9.9654, 14.031], [-2.8834, 13.9093, 14.8439], [7.1936, 11.7422, 15.7214], [4.3242, 11.7337, 15.7182], [2.8954, 5.3055, 15.6854], [0.0, 10.5533, 11.1837], [-1.4245, 8.2584, 12.1825], [1.4247, 8.2586, 12.1826], [0.0001, 2.019, 12.0634], [-2.8705, 5.9918, 13.046], [4.3147, 16.2151, 13.9519], [-1.443, 3.6871, 13.9369], [0.0, 9.9494, 14.0444], [0.0003, 1.3846, 14.8256], [1.4543, 11.713, 15.7312], [-1.4548, 11.7127, 15.7312], [-2.8949, 5.3055, 15.6852], [0.0, 15.8135, 10.8774], [2.8578, 17.8749, 11.4251], [0.0002, 23.7653, 12.7299], [0.0003, 13.3117, 13.2041], [2.9129, 19.0768, 14.7038], [-0.0002, 21.341, 15.144], [-0.0009, 14.5348, 16.3572], [-5.7527, 15.823, 10.8947], [-2.8577, 17.8751, 11.4251], [2.8713, 11.2121, 12.7446], [-5.7505, 13.3243, 13.19], [-2.9115, 19.0763, 14.7039], [2.8956, 8.7096, 15.1435], [-5.754, 14.696, 16.4401], [5.7528, 15.8228, 10.8948], [0.0002, 5.334, 11.4109], [-2.8711, 11.2122, 12.7447], [5.7506, 13.3247, 13.1901], [0.0003, 6.5044, 14.8206], [-2.8955, 8.7092, 15.1426], [5.7558, 14.6959, 16.44]]}}}, {"form": 2, "energy, eV": {"r²SCAN": 0.29, "RPBE": 0.31}, "in r²SCAN": {"parts": [{"part": "Al vacancy", "site's depth under the top": 0.7}]}}], "hops, with energies likewise": [{"hop": 1, "from form": 2, "to form": 2, "moves": ["Al goes 3.34 Å, from Al's site to Al's site"], "saddle, eV": {"r²SCAN": 1.04, "PBEsol": 1.26, "RPBE": 1.03}, "r²SCAN Vineyard prefactor from form 1, THz": 24.0}, {"hop": 2, "from form": 2, "to form": 2, "moves": ["Al goes 3.31 Å, from Al's site to Al's site"], "saddle, eV": {"r²SCAN": 1.09, "PBEsol": 1.25, "RPBE": 1.05}, "r²SCAN Vineyard prefactor from form 1, THz": 60.0}], "directions": {"along [-110]": {"the hops in one period of r²SCAN's route, each in some orientation and sense": [2, 1], "limiting hop": {"r²SCAN": 2, "PBEsol": 1, "RPBE": 2}, "migration barrier, eV": {"r²SCAN": 1.09, "PBEsol": 1.26, "RPBE": 1.05, "spread": "0.21 eV, or 18% of their mean size"}, "form 1 isn't on this route, whose barrier from its own lowest form is, in eV": {"r²SCAN": 0.8, "PBEsol": 0.8, "RPBE": 0.74}, "activation energy, with its formation, eV": {"r²SCAN": 1.65, "PBEsol": 1.72, "RPBE": 1.49, "spread": "0.23 eV, or 14% of their mean size"}, "rates": {"r²SCAN unstable mode, i THz": 2.7, "r²SCAN Vineyard prefactor from form 1, in the fixed cell, THz": 60.0, "prefactor in a method with another limiting hop or lowest form, from r²SCAN's vibrations of those, as used, THz": {"PBEsol": 24.0}, "log10 of the passages over one such saddle each way, per second, over the number of defects in the lowest form": {"100 °C": {"r²SCAN": -1.0, "PBEsol": -3.6, "RPBE": -0.4, "spread": 3.2}, "300 °C": {"r²SCAN": 4.2, "PBEsol": 2.3, "RPBE": 4.5, "spread": 2.2}, "400 °C": {"r²SCAN": 5.6, "PBEsol": 4.0, "RPBE": 5.9, "spread": 1.9}}}, "log10 of the defect's own diffusion coefficient at 300 °C, in cm²/s": {"r²SCAN": -10.6, "PBEsol": -12.3, "RPBE": -10.3}, "log10 of δD, in cm³/s": {"100 °C": {"r²SCAN": -31.5, "PBEsol": -32.4, "RPBE": -29.4, "spread": 3.0}, "300 °C": {"r²SCAN": -23.8, "PBEsol": -24.3, "RPBE": -22.5, "spread": 1.8}, "400 °C": {"r²SCAN": -21.7, "PBEsol": -22.0, "RPBE": -20.5, "spread": 1.5}}, "limiting saddle, in r²SCAN": {"moving atoms": [{"element": "Al", "off the straight line": 0.35, "neighbours": {"Al": "1 at 2.57", "La": "1 at 3.20, 1 at 3.33"}, "Bader charge": -0.45}], "structure": {"elements, in order": "Al33La12Al35La21", "positions": [[1.438, 22.1022, 6.5], [-4.3138, 9.5666, 6.5], [2.8759, 15.8344, 6.5], [0.0, 19.793, 7.4331], [-1.4379, 17.4838, 8.3661], [1.438, 17.4838, 8.3661], [-5.7517, 11.216, 8.3661], [2.8759, 15.1747, 9.2992], [1.438, 12.8655, 10.2322], [-1.4379, 12.8655, 10.2322], [0.0, 19.1333, 10.2322], [4.3138, 9.5666, 6.5], [-1.438, 22.1022, 6.5], [-2.8759, 15.8344, 6.5], [2.8759, 7.2574, 7.4331], [1.4379, 4.9482, 8.3661], [-4.3138, 17.4838, 8.3661], [5.7517, 11.216, 8.3661], [-2.8759, 15.1747, 9.2992], [-4.3138, 12.8655, 10.2322], [-7.1897, 12.8655, 10.2322], [2.8759, 6.5977, 10.2322], [-1.4379, 9.5666, 6.5], [1.4379, 9.5666, 6.5], [0.0, 3.2988, 6.5], [-2.8759, 7.2574, 7.4331], [4.3138, 17.4838, 8.3661], [-1.4379, 4.9482, 8.3661], [0.0, 11.216, 8.3661], [0.0, 2.6391, 9.2992], [7.1897, 12.8655, 10.2322], [4.3138, 12.8655, 10.2322], [-2.8759, 6.5977, 10.2322], [-2.8759, 12.5356, 7.1998], [0.0, 14.5149, 7.6663], [2.8759, 20.4528, 9.0659], [0.0, 22.4321, 9.5324], [0.0, 0.0, 7.1998], [-5.7517, 14.5149, 7.6663], [-2.8759, 20.4528, 9.0659], [2.8759, 9.8965, 9.5324], [2.8759, 12.5356, 7.1998], [5.7517, 14.5149, 7.6663], [0.0, 7.9172, 9.0659], [-2.8759, 9.8965, 9.5324], [-5.7517, 10.575, 11.1353], [1.427, 20.7965, 12.1407], [-4.3028, 8.261, 12.1407], [2.8758, 14.5825, 12.0571], [-0.0086, 18.5558, 13.0592], [-1.4292, 16.241, 13.9637], [1.4351, 16.2654, 13.9411], [-5.7517, 9.8703, 13.8318], [2.8758, 13.9665, 14.8131], [-5.7517, 11.4476, 15.8646], [0.0133, 17.8929, 15.698], [5.7619, 10.5627, 11.1815], [4.3202, 8.261, 12.1864], [-1.446, 20.8195, 12.1961], [-2.8883, 14.546, 12.081], [2.8759, 5.9906, 13.0627], [1.4417, 3.6935, 13.955], [-4.3176, 16.2291, 13.9546], [5.7355, 9.9742, 14.0251], [-2.8219, 13.9265, 14.8884], [6.9951, 11.7877, 15.7117], [4.2589, 11.7899, 15.7177], [2.8759, 5.3046, 15.7088], [-0.0102, 10.5626, 11.1815], [-1.4298, 8.2839, 12.1961], [1.4315, 8.261, 12.1864], [0.0125, 2.0104, 12.081], [-2.8672, 6.0202, 13.0592], [4.3166, 16.2653, 13.9411], [-1.4465, 3.7055, 13.9638], [0.0163, 9.9742, 14.0251], [-0.0538, 1.3908, 14.8881], [1.4927, 11.7899, 15.7177], [-1.2435, 11.7877, 15.7118], [-2.8892, 5.3572, 15.6981], [-0.0009, 15.8209, 10.9045], [2.8759, 17.8766, 11.4013], [-0.0162, 23.7766, 12.8116], [0.0162, 13.3839, 13.162], [2.8759, 19.0763, 14.7977], [0.0721, 21.3098, 15.1466], [0.0401, 14.7382, 16.4634], [-5.7517, 15.8096, 10.9231], [-2.8726, 17.8746, 11.419], [2.8759, 11.233, 12.7281], [-5.7517, 13.304, 13.2523], [-2.8822, 19.0538, 14.8347], [2.8759, 8.728, 15.1474], [-5.7512, 14.7196, 16.4566], [5.7526, 15.8209, 10.9047], [-0.0032, 5.339, 11.419], [-2.8596, 11.2411, 12.8119], [5.7355, 13.384, 13.1621], [0.0063, 6.5184, 14.8347], [-2.9479, 8.7741, 15.1467], [5.7116, 14.7381, 16.4633]]}}}, "across [-110]": "The search found no route that advances without end."}, "for reference, copper's vacancy on (111), calculated alike": {"migration barrier, eV": {"r²SCAN": 0.74, "PBEsol": 0.75, "RPBE": 0.63}, "activation energy, with its formation, eV": {"r²SCAN": 1.61, "PBEsol": 1.68, "RPBE": 1.35}}, "doubts": ["Some of these results are doubtful; see the notes after them."], "notes_on_the_results": {"doubts": ["The search found other magnetic states, lower by up to 0.02 eV in r²SCAN. Their energies are used, but their structures weren't relaxed again. r²SCAN tends to overstate metals' magnetism.", "In r²SCAN the Al adatom on (331) forms for under 0.15 eV, so in equilibrium this face wouldn't stay as it was cut."]}, "run_times": ["r²SCAN relaxation of the crystal, and its stresses in each functional, in the DFT code (6 atoms): 45 s on 16 vCPUs (AMD EPYC).", "r²SCAN relaxation of the clean face in the DFT code (34 atoms): 32 s on 16 vCPUs (Intel Xeon).", "r²SCAN relaxation, 3 runs (101 to 102 atoms): 45 to 180 s each on 16 vCPUs (AMD EPYC, Intel Xeon).", "r²SCAN single point, with a search for lower electronic states, in the DFT code, in which at least one calculation stopped for want of memory, 2 runs (101 to 102 atoms): 882 to 1,596 s each on 16 vCPUs (Intel Xeon).", "r²SCAN single point, with a search for lower electronic states, in the DFT code (102 atoms): 35 s on one H100.", "PBEsol single point, with a search for lower electronic states, in the DFT code (102 atoms): 18 s on one H100.", "RPBE single point, with a search for lower electronic states, in the DFT code (102 atoms): 19 s on one H100.", "r²SCAN vibrations in the DFT code (102 atoms): 106 s on one H100.", "search for forms and paths on a learned potential, 2 runs (101 atoms): 192 to 284 s each on 16 vCPUs (AMD EPYC, Intel Xeon).", "r²SCAN single points on proposed structures in the DFT code (101 atoms): 225 s on 16 vCPUs (Intel Xeon).", "r²SCAN single points on proposed structures in the DFT code, 2 runs (101 atoms): 14 to 17 s each on one H100.", "r²SCAN climbing-image elastic band in the DFT code, 2 runs (101 atoms): 630 to 1,142 s each on 16 vCPUs (Intel Xeon).", "r²SCAN single point, with a search for lower electronic states, in the DFT code (101 atoms): 2,203 s on 32 vCPUs (Intel Xeon).", "PBEsol single point, with a search for lower electronic states, in the DFT code, 4 runs (101 atoms): 315 to 911 s each on 16 vCPUs (Intel Xeon).", "RPBE single point, with a search for lower electronic states, in the DFT code, in which at least one calculation stopped for want of memory (101 atoms): 612 s on 16 vCPUs (Intel Xeon).", "RPBE single point, with a search for lower electronic states, in the DFT code (101 atoms): 638 s on 32 vCPUs (AMD EPYC).", "r²SCAN single point, with a search for lower electronic states, in the DFT code, 3 runs (101 atoms): 1,124 to 1,461 s each on 16 vCPUs (Intel Xeon).", "RPBE single point, with a search for lower electronic states, in the DFT code, 3 runs (101 atoms): 237 to 415 s each on 16 vCPUs (AMD EPYC, Intel Xeon).", "r²SCAN vibrations, for some of the atoms, in the DFT code, 6 runs (101 atoms): 2,044 to 9,763 s each on 16 vCPUs (AMD EPYC, Intel Xeon)."]}